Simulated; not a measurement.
{"formula": "Cu3V2O8", "space_group": "P2_1/c", "property": "shifts of the vibrations at Γ with pressure", "method": {"name": "harmonic modes at Γ, from force constants by displacements in r²SCAN, in cells with 2% less and more volume, with the shape and atoms relaxed, in the same magnetic order", "program": "The DFT code, with our own scripts for the modes and their slopes", "known_error": "We haven't tested a magnet's slopes against measurement, but in 14 insulators without moments, half of 62 measured slopes, all under 10 cm⁻¹ per GPa, were met within 0.4."}, "notes": ["A Grüneisen parameter is −d ln ν/d ln V, and a slope is that times the frequency over the bulk modulus, both at zero pressure and 0 K.", "In our tests, two codes' Grüneisen parameters differed by up to 0.15 for lines above 170 cm⁻¹, and mostly by up to 0.4 for those from 90 to 150, and none under 90 was compared. For a line near 90 cm⁻¹ that pressure softens fast, they were −5.9 and −4.4.", "Polar modes are taken at their transverse frequencies.", "The cell's angles change too, so the axes' changes needn't add up to the volume's.", "The remaining notes are on the crystal's structure and ground state.", "r²SCAN can choose the wrong magnetic order, or give one to a crystal that really has none."], "caution": "The crystal's structure or ground state is in some doubt; see the notes after the results.", "values": {"highest_mode_slope_cm-1_per_GPa": -1.3, "highest_mode_gruneisen_parameter": -0.08, "least_gruneisen_parameter_of_modes_from_50_cm-1": -0.3, "modes": [{"frequency_cm-1": 95, "symmetry": "Ag", "allowed_in": "Raman", "gruneisen_parameter": 1.0, "slope_cm-1_per_GPa": 1.6, "kinetic_energy_and_motion": "Cu 89%"}, {"frequency_cm-1": 98, "symmetry": "Au", "allowed_in": "infrared", "gruneisen_parameter": -0.1, "slope_cm-1_per_GPa": -0.1, "kinetic_energy_and_motion": "Cu 85%"}, {"frequency_cm-1": 103, "symmetry": "Bu", "allowed_in": "infrared", "gruneisen_parameter": -0.3, "slope_cm-1_per_GPa": -0.6, "kinetic_energy_and_motion": "Cu 89%"}, {"frequency_cm-1": 106, "symmetry": "Bg", "allowed_in": "Raman", "gruneisen_parameter": 3.6, "slope_cm-1_per_GPa": 6.6, "kinetic_energy_and_motion": "Cu 77%, O 16%"}, {"frequency_cm-1": 106, "symmetry": "Au", "allowed_in": "infrared", "gruneisen_parameter": 3.7, "slope_cm-1_per_GPa": 6.8, "kinetic_energy_and_motion": "Cu 75%"}, {"frequency_cm-1": 113, "symmetry": "Ag", "allowed_in": "Raman", "gruneisen_parameter": 2.4, "slope_cm-1_per_GPa": 4.8, "kinetic_energy_and_motion": "O 50%, V 34%, Cu 16%; shifts VO₄ groups"}, {"frequency_cm-1": 122, "symmetry": "Bu", "allowed_in": "infrared", "gruneisen_parameter": 1.8, "slope_cm-1_per_GPa": 3.7, "kinetic_energy_and_motion": "Cu 63%, O 23%"}, {"frequency_cm-1": 134, "symmetry": "Au", "allowed_in": "infrared", "gruneisen_parameter": 1.0, "slope_cm-1_per_GPa": 2.2, "kinetic_energy_and_motion": "O 44%, V 40%, Cu 16%; shifts VO₄ groups"}, {"frequency_cm-1": 145, "symmetry": "Bu", "allowed_in": "infrared", "gruneisen_parameter": 0.5, "slope_cm-1_per_GPa": 1.3, "kinetic_energy_and_motion": "Cu 59%, O 28%"}, {"frequency_cm-1": 150, "symmetry": "Au", "allowed_in": "infrared", "gruneisen_parameter": 1.2, "slope_cm-1_per_GPa": 3.2, "kinetic_energy_and_motion": "Cu 74%, O 17%"}, {"frequency_cm-1": 150, "symmetry": "Bg", "allowed_in": "Raman", "gruneisen_parameter": 1.1, "slope_cm-1_per_GPa": 2.8, "kinetic_energy_and_motion": "Cu 36%, V 33%, O 31%"}, {"frequency_cm-1": 152, "symmetry": "Ag", "allowed_in": "Raman", "gruneisen_parameter": -0.1, "slope_cm-1_per_GPa": -0.2, "kinetic_energy_and_motion": "Cu 52%, O 28%, V 20%"}, {"frequency_cm-1": 163, "symmetry": "Bg", "allowed_in": "Raman", "gruneisen_parameter": 0.8, "slope_cm-1_per_GPa": 2.2, "kinetic_energy_and_motion": "O 51%, V 44%; shifts VO₄ groups"}, {"frequency_cm-1": 170, "symmetry": "Ag", "allowed_in": "Raman", "gruneisen_parameter": 0.63, "slope_cm-1_per_GPa": 1.9, "kinetic_energy_and_motion": "O 56%, Cu 41%"}, {"frequency_cm-1": 172, "symmetry": "Au", "allowed_in": "infrared", "gruneisen_parameter": 0.23, "slope_cm-1_per_GPa": 0.7, "kinetic_energy_and_motion": "Cu 62%, O 31%"}, {"frequency_cm-1": 172, "symmetry": "Bg", "allowed_in": "Raman", "gruneisen_parameter": 1.55, "slope_cm-1_per_GPa": 4.6, "kinetic_energy_and_motion": "O 49%, Cu 42%"}, {"frequency_cm-1": 184, "symmetry": "Bu", "allowed_in": "infrared", "gruneisen_parameter": 0.81, "slope_cm-1_per_GPa": 2.5, "kinetic_energy_and_motion": "O 61%, Cu 35%"}, {"frequency_cm-1": 185, "symmetry": "Bg", "allowed_in": "Raman", "gruneisen_parameter": 0.24, "slope_cm-1_per_GPa": 0.8, "kinetic_energy_and_motion": "Cu 45%, O 37%, V 18%"}, {"frequency_cm-1": 189, "symmetry": "Ag", "allowed_in": "Raman", "gruneisen_parameter": 1.23, "slope_cm-1_per_GPa": 4.0, "kinetic_energy_and_motion": "O 63%, V 25%"}, {"frequency_cm-1": 195, "symmetry": "Bu", "allowed_in": "infrared", "gruneisen_parameter": 0.37, "slope_cm-1_per_GPa": 1.2, "kinetic_energy_and_motion": "Cu 51%, O 33%, V 16%"}, {"frequency_cm-1": 213, "symmetry": "Bg", "allowed_in": "Raman", "gruneisen_parameter": 1.13, "slope_cm-1_per_GPa": 4.2, "kinetic_energy_and_motion": "O 84%; turns VO₄ groups"}, {"frequency_cm-1": 214, "symmetry": "Ag", "allowed_in": "Raman", "gruneisen_parameter": 0.25, "slope_cm-1_per_GPa": 0.9, "kinetic_energy_and_motion": "O 46%, Cu 29%, V 25%"}, {"frequency_cm-1": 215, "symmetry": "Au", "allowed_in": "infrared", "gruneisen_parameter": 1.09, "slope_cm-1_per_GPa": 4.0, "kinetic_energy_and_motion": "O 64%, Cu 28%"}, {"frequency_cm-1": 223, "symmetry": "Au", "allowed_in": "infrared", "gruneisen_parameter": 0.33, "slope_cm-1_per_GPa": 1.3, "kinetic_energy_and_motion": "O 60%, Cu 30%"}, {"frequency_cm-1": 233, "symmetry": "Ag", "allowed_in": "Raman", "gruneisen_parameter": 0.25, "slope_cm-1_per_GPa": 1.0, "kinetic_energy_and_motion": "O 78%, V 18%"}, {"frequency_cm-1": 234, "symmetry": "Bu", "allowed_in": "infrared", "gruneisen_parameter": 0.7, "slope_cm-1_per_GPa": 2.8, "kinetic_energy_and_motion": "O 74%, Cu 17%; turns VO₄ groups"}, {"frequency_cm-1": 236, "symmetry": "Bg", "allowed_in": "Raman", "gruneisen_parameter": 0.45, "slope_cm-1_per_GPa": 1.8, "kinetic_energy_and_motion": "O 89%; turns VO₄ groups"}, {"frequency_cm-1": 250, "symmetry": "Au", "allowed_in": "infrared", "gruneisen_parameter": 0.68, "slope_cm-1_per_GPa": 2.9, "kinetic_energy_and_motion": "O 82%, Cu 17%; turns VO₄ groups"}, {"frequency_cm-1": 254, "symmetry": "Bu", "allowed_in": "infrared", "gruneisen_parameter": -0.06, "slope_cm-1_per_GPa": -0.3, "kinetic_energy_and_motion": "O 67%, V 25%"}, {"frequency_cm-1": 258, "symmetry": "Ag", "allowed_in": "Raman", "gruneisen_parameter": 0.1, "slope_cm-1_per_GPa": 0.4, "kinetic_energy_and_motion": "O 70%, V 30%"}, {"frequency_cm-1": 265, "symmetry": "Bu", "allowed_in": "infrared", "gruneisen_parameter": -0.06, "slope_cm-1_per_GPa": -0.3, "kinetic_energy_and_motion": "Cu 72%, O 26%"}, {"frequency_cm-1": 275, "symmetry": "Bg", "allowed_in": "Raman", "gruneisen_parameter": 0.33, "slope_cm-1_per_GPa": 1.6, "kinetic_energy_and_motion": "O 56%, V 30%"}, {"frequency_cm-1": 278, "symmetry": "Au", "allowed_in": "infrared", "gruneisen_parameter": -0.16, "slope_cm-1_per_GPa": -0.8, "kinetic_energy_and_motion": "O 63%, V 26%; bends VO₄ groups"}, {"frequency_cm-1": 284, "symmetry": "Bu", "allowed_in": "infrared", "gruneisen_parameter": 0.45, "slope_cm-1_per_GPa": 2.2, "kinetic_energy_and_motion": "O 81%; bends VO₄ groups"}, {"frequency_cm-1": 301, "symmetry": "Au", "allowed_in": "infrared", "gruneisen_parameter": 0.11, "slope_cm-1_per_GPa": 0.6, "kinetic_energy_and_motion": "O 51%, Cu 46%"}, {"frequency_cm-1": 317, "symmetry": "Ag", "allowed_in": "Raman", "gruneisen_parameter": 0.36, "slope_cm-1_per_GPa": 2.0, "kinetic_energy_and_motion": "O 90%; bends VO₄ groups"}, {"frequency_cm-1": 331, "symmetry": "Bg", "allowed_in": "Raman", "gruneisen_parameter": 0.27, "slope_cm-1_per_GPa": 1.6, "kinetic_energy_and_motion": "O 54%, Cu 26%, V 20%"}, {"frequency_cm-1": 341, "symmetry": "Bu", "allowed_in": "infrared", "gruneisen_parameter": 0.42, "slope_cm-1_per_GPa": 2.5, "kinetic_energy_and_motion": "O 75%, Cu 19%"}, {"frequency_cm-1": 344, "symmetry": "Au", "allowed_in": "infrared", "gruneisen_parameter": 0.36, "slope_cm-1_per_GPa": 2.1, "kinetic_energy_and_motion": "O 55%, Cu 24%, V 21%; stretches Cu–O"}, {"frequency_cm-1": 364, "symmetry": "Bu", "allowed_in": "infrared", "gruneisen_parameter": 0.15, "slope_cm-1_per_GPa": 1.0, "kinetic_energy_and_motion": "O 50%, V 27%, Cu 23%"}, {"frequency_cm-1": 364, "symmetry": "Bg", "allowed_in": "Raman", "gruneisen_parameter": 0.3, "slope_cm-1_per_GPa": 1.9, "kinetic_energy_and_motion": "O 92%; bends VO₄ groups"}, {"frequency_cm-1": 367, "symmetry": "Ag", "allowed_in": "Raman", "gruneisen_parameter": 0.05, "slope_cm-1_per_GPa": 0.3, "kinetic_energy_and_motion": "O 92%; bends VO₄ groups"}, {"frequency_cm-1": 376, "symmetry": "Au", "allowed_in": "infrared", "gruneisen_parameter": 0.4, "slope_cm-1_per_GPa": 2.6, "kinetic_energy_and_motion": "O 64%, V 20%, Cu 16%; bends VO₄ groups"}, {"frequency_cm-1": 390, "symmetry": "Au", "allowed_in": "infrared", "gruneisen_parameter": 0.45, "slope_cm-1_per_GPa": 3.0, "kinetic_energy_and_motion": "O 63%, Cu 29%; stretches Cu–O"}, {"frequency_cm-1": 391, "symmetry": "Ag", "allowed_in": "Raman", "gruneisen_parameter": 0.42, "slope_cm-1_per_GPa": 2.8, "kinetic_energy_and_motion": "O 82%; bends VO₄ groups"}, {"frequency_cm-1": 409, "symmetry": "Bu", "allowed_in": "infrared", "gruneisen_parameter": 0.5, "slope_cm-1_per_GPa": 3.5, "kinetic_energy_and_motion": "O 72%, Cu 21%; stretches Cu–O"}, {"frequency_cm-1": 413, "symmetry": "Ag", "allowed_in": "Raman", "gruneisen_parameter": 0.37, "slope_cm-1_per_GPa": 2.6, "kinetic_energy_and_motion": "O 73%, Cu 18%; stretches Cu–O"}, {"frequency_cm-1": 414, "symmetry": "Bg", "allowed_in": "Raman", "gruneisen_parameter": 0.41, "slope_cm-1_per_GPa": 3.0, "kinetic_energy_and_motion": "O 75%, Cu 16%; bends VO₄ groups"}, {"frequency_cm-1": 421, "symmetry": "Bg", "allowed_in": "Raman", "gruneisen_parameter": 0.6, "slope_cm-1_per_GPa": 4.3, "kinetic_energy_and_motion": "O 86%; bends VO₄ groups"}, {"frequency_cm-1": 435, "symmetry": "Ag", "allowed_in": "Raman", "gruneisen_parameter": 0.27, "slope_cm-1_per_GPa": 2.0, "kinetic_energy_and_motion": "O 71%, Cu 17%; bends VO₄ groups"}, {"frequency_cm-1": 435, "symmetry": "Bu", "allowed_in": "infrared", "gruneisen_parameter": 0.33, "slope_cm-1_per_GPa": 2.4, "kinetic_energy_and_motion": "O 75%, Cu 17%; stretches Cu–O"}, {"frequency_cm-1": 449, "symmetry": "Au", "allowed_in": "infrared", "gruneisen_parameter": 0.33, "slope_cm-1_per_GPa": 2.5, "kinetic_energy_and_motion": "O 81%, Cu 18%; stretches Cu–O"}, {"frequency_cm-1": 451, "symmetry": "Bu", "allowed_in": "infrared", "gruneisen_parameter": 0.2, "slope_cm-1_per_GPa": 1.5, "kinetic_energy_and_motion": "O 74%; bends VO₄ groups"}, {"frequency_cm-1": 459, "symmetry": "Bg", "allowed_in": "Raman", "gruneisen_parameter": 0.4, "slope_cm-1_per_GPa": 3.1, "kinetic_energy_and_motion": "O 78%; bends VO₄ groups"}, {"frequency_cm-1": 470, "symmetry": "Au", "allowed_in": "infrared", "gruneisen_parameter": 0.49, "slope_cm-1_per_GPa": 4.0, "kinetic_energy_and_motion": "O 80%; bends VO₄ groups"}, {"frequency_cm-1": 489, "symmetry": "Ag", "allowed_in": "Raman", "gruneisen_parameter": 0.32, "slope_cm-1_per_GPa": 2.7, "kinetic_energy_and_motion": "O 94%; stretches Cu–O"}, {"frequency_cm-1": 499, "symmetry": "Au", "allowed_in": "infrared", "gruneisen_parameter": 0.39, "slope_cm-1_per_GPa": 3.3, "kinetic_energy_and_motion": "O 84%; bends VO₄ groups"}, {"frequency_cm-1": 500, "symmetry": "Bg", "allowed_in": "Raman", "gruneisen_parameter": 0.22, "slope_cm-1_per_GPa": 1.9, "kinetic_energy_and_motion": "O 93%; bends VO₄ groups"}, {"frequency_cm-1": 505, "symmetry": "Bu", "allowed_in": "infrared", "gruneisen_parameter": 0.24, "slope_cm-1_per_GPa": 2.1, "kinetic_energy_and_motion": "O 80%, Cu 16%; bends VO₄ groups"}, {"frequency_cm-1": 671, "symmetry": "Ag", "allowed_in": "Raman", "gruneisen_parameter": 0.22, "slope_cm-1_per_GPa": 2.6, "kinetic_energy_and_motion": "O 65%, V 35%; stretches V–O antisymmetrically"}, {"frequency_cm-1": 679, "symmetry": "Au", "allowed_in": "infrared", "gruneisen_parameter": 0.22, "slope_cm-1_per_GPa": 2.5, "kinetic_energy_and_motion": "O 69%, V 30%; stretches V–O antisymmetrically"}, {"frequency_cm-1": 708, "symmetry": "Bu", "allowed_in": "infrared", "gruneisen_parameter": 0.13, "slope_cm-1_per_GPa": 1.6, "kinetic_energy_and_motion": "O 75%, V 24%; stretches V–O antisymmetrically"}, {"frequency_cm-1": 721, "symmetry": "Bg", "allowed_in": "Raman", "gruneisen_parameter": 0.15, "slope_cm-1_per_GPa": 1.9, "kinetic_energy_and_motion": "O 79%, V 21%; stretches V–O"}, {"frequency_cm-1": 748, "symmetry": "Bu", "allowed_in": "infrared", "gruneisen_parameter": 0.34, "slope_cm-1_per_GPa": 4.4, "kinetic_energy_and_motion": "O 75%, V 25%; stretches V–O antisymmetrically"}, {"frequency_cm-1": 769, "symmetry": "Au", "allowed_in": "infrared", "gruneisen_parameter": 0.23, "slope_cm-1_per_GPa": 3.0, "kinetic_energy_and_motion": "O 76%, V 23%; stretches V–O antisymmetrically"}, {"frequency_cm-1": 774, "symmetry": "Ag", "allowed_in": "Raman", "gruneisen_parameter": 0.11, "slope_cm-1_per_GPa": 1.4, "kinetic_energy_and_motion": "O 78%, V 22%; stretches V–O antisymmetrically"}, {"frequency_cm-1": 793, "symmetry": "Bg", "allowed_in": "Raman", "gruneisen_parameter": 0.1, "slope_cm-1_per_GPa": 1.4, "kinetic_energy_and_motion": "O 75%, V 25%; stretches V–O antisymmetrically"}, {"frequency_cm-1": 810, "symmetry": "Ag", "allowed_in": "Raman", "gruneisen_parameter": 0.09, "slope_cm-1_per_GPa": 1.2, "kinetic_energy_and_motion": "O 67%, V 32%; stretches V–O antisymmetrically"}, {"frequency_cm-1": 818, "symmetry": "Au", "allowed_in": "infrared", "gruneisen_parameter": 0.17, "slope_cm-1_per_GPa": 2.4, "kinetic_energy_and_motion": "O 81%, V 18%; stretches V–O"}, {"frequency_cm-1": 825, "symmetry": "Bg", "allowed_in": "Raman", "gruneisen_parameter": 0.17, "slope_cm-1_per_GPa": 2.4, "kinetic_energy_and_motion": "O 71%, V 29%; stretches V–O antisymmetrically"}, {"frequency_cm-1": 847, "symmetry": "Bu", "allowed_in": "infrared", "gruneisen_parameter": 0.12, "slope_cm-1_per_GPa": 1.7, "kinetic_energy_and_motion": "O 88%; stretches V–O"}, {"frequency_cm-1": 871, "symmetry": "Ag", "allowed_in": "Raman", "gruneisen_parameter": -0.1, "slope_cm-1_per_GPa": -1.5, "kinetic_energy_and_motion": "O 91%; stretches V–O"}, {"frequency_cm-1": 873, "symmetry": "Bg", "allowed_in": "Raman", "gruneisen_parameter": -0.17, "slope_cm-1_per_GPa": -2.6, "kinetic_energy_and_motion": "O 85%, V 15%; stretches V–O"}, {"frequency_cm-1": 883, "symmetry": "Au", "allowed_in": "infrared", "gruneisen_parameter": -0.26, "slope_cm-1_per_GPa": -4.0, "kinetic_energy_and_motion": "O 81%, V 18%; stretches V–O"}, {"frequency_cm-1": 896, "symmetry": "Bu", "allowed_in": "infrared", "gruneisen_parameter": -0.08, "slope_cm-1_per_GPa": -1.3, "kinetic_energy_and_motion": "O 76%, V 24%; stretches V–O antisymmetrically"}], "bulk_modulus_GPa": 58, "percent_change_of_axes_for_1_percent_of_volume": {"a": 0.02, "b": 0.06, "c": 0.77}}, "measured": ["Measured on Cu3V2O8 (phase not stated): bulk modulus 52 GPa.", "Measured on V2Cu3O8 (P-1): bulk modulus 52 GPa (high-pressure synchrotron X-ray diffraction)."], "structure": {"cell": {"a": 6.226, "b": 7.924, "c": 6.445, "beta": 110.22}, "sites": [["Cu", "2a", 0, 0, 0], ["Cu", "4e", 0.263, 0.2434, 0.3946], ["V", "4e", 0.2543, 0.6168, 0.1466], ["O", "4e", 0.0242, 0.7375, 0.5474], ["O", "4e", 0.2314, 0.0103, 0.8596], ["O", "4e", 0.248, 0.0045, 0.4322], ["O", "4e", 0.4938, 0.224, 0.2636]], "relaxed_in": "r²SCAN", "starting_structure": "a measured one from the Crystallography Open Database"}, "ground_state": {"method": "r²SCAN", "program": "dft", "energy_above_hull_meV_per_atom": 1, "magnetic_order": "antiferromagnetic"}, "notes_on_the_results": {"notes": ["A separate calculation of its harmonic spectrum, by frozen waves, found no imaginary mode at its own wavevectors.", "The remaining notes are on the crystal's structure and ground state.", "Without a U, the gap in r²SCAN of a compound with moments on an open d shell can be several times too narrow."]}, "run_times": {"this_property": ["r²SCAN relaxation in a fixed cell, 7 runs (26 atoms, 144 k-points, spin-polarised): from 66 s (2 steps) to 2.5 min (5 steps) on 16 vCPUs, summing to 13 min.", "r²SCAN finite-difference Γ-point phonons with their ground state, 3 runs (26 atoms, 90 k-points, spin-polarised): 25 to 39 min each on 16 vCPUs (AMD EPYC), summing to 98 min.", "Together these used 29 vCPU-hours."]}}